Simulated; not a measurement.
{"formula": "UO", "space_group": "R-3m", "property": "relaxed structure and ground state", "method": {"name": "rVV10", "program": "VASP 6.6.1", "in_general": "The crystal is relaxed with density functional theory in VASP, a plane-wave PAW code, using rVV10, a nonlocal van der Waals functional, with spin. DFT starts from a learned potential's guess (PET-MAD or PET-OMat) where that lies near the starting structure, and from the starting structure too where the guess goes far. A few collinear magnetic orders are tried wherever a moment survives, and the relaxation keeps the starting symmetry unless such an order lowers it. All this is at 0 K, for perfectly ordered crystals, without zero-point energy, spin–orbit coupling or a Hubbard U. VASP gives the energies, forces and stresses, and our own optimiser moves the atoms and the cell, with the stress corrected for the finite cutoff.", "caveats": ["The moments on uranium are the spins alone, without the orbital moment, which opposes the spin and is usually as large or larger. The real moments on uranium, and their order, may be quite different, and in many such metals they vanish.", "Spin–orbit coupling, which is left out, splits the 5f bands of uranium, and DFT can miss strong correlation in them, so the real states at the Fermi level may be quite different.", "A partly filled f shell can have several states, which VASP didn't search, so this one may not be the lowest. We haven't tested this functional against measurements on such crystals.", "The ground state's runs didn't search the filling of the open d or f shell, so a state of lower energy, perhaps with a gap, may have been missed.", "Rock-salt UO is known only with some C or N in place of O. This is the ideal pure compound."]}, "notes": ["The moments on uranium are the spins alone, without the orbital moment, which opposes the spin and is usually as large or larger. The real moments on uranium, and their order, may be quite different, and in many such metals they vanish.", "Uranium has no stable isotope, so this crystal is radioactive.", "A partly filled f shell can have several states, which VASP didn't search, so this one may not be the lowest. We haven't tested this functional against measurements on such crystals."], "caution": "Some of these results are doubtful; see the notes after them.", "values": {"volume_Å3_per_atom": 14.96, "density_g_per_cm3": 14.1, "formation_energy_eV_per_atom": -2.54, "band_gap_eV": 0.0, "magnetic_order": "ferromagnetic", "net_spin_moment_μB_per_formula_unit": 2.06, "largest_atomic_spin_moment_μB": 1.63}, "structure": {"cell": {"a": 3.397, "c": 8.981}, "sites": [["U", "3a", 0, 0, 0], ["O", "3b", 0, 0, 0.5]], "relaxed_in": "rVV10", "starting_structure": "a calculated one from the Materials Project", "before_relaxation": {"left_out_as_compressed": true, "compared_with": "the relaxed cell, which is over 3% larger"}}, "notes_on_the_results": {"notes": ["Relaxed UO: space group R-3m, 2 atoms in the primitive cell, 14.96 Å³ per atom, 14.10 g/cm³", "The crystal began in space group Fm-3m with 2 atoms in the primitive cell, and lost some of that symmetry.", "Neighbours: U has 6 O at 2.47 Å [UO₆ octahedron]. O has 6 U at 2.47 Å. The shortest U–U distance is 3.40 Å.", "Formation energy: −2.540 eV per atom, from α-U (space group Cmcm) and O₂ molecules.", "Magnetism: ferromagnetic, with a net moment of 2.06 μB per formula unit (μ₀M = 0.803 T). The pairs that O bridges at over 140° are U–O–U at 4.93 Å (180°). The moments within atomic spheres, whose radii are about 0.4 of each atom's shortest bond and so grow with it, are U 1.63, O −0.03 μB.", "This is the lowest state found from 15 collinear starts. On the structure to which parallel spins first relaxed, rougher runs with fewer k-points give the states these energies in meV per U, by the share of U–U pairs that are opposed: parallel, 0; 1/4 at 3.48 Å and half at 4.92 Å, +19.2; half at 3.48 Å and all at 4.92 Å, +25; 1/3 at 3.48 Å and 1/3 at 4.92 Å, +31. With each relaxed and with the full k-points, the best other state of short period lies 11.5 meV per U higher. An order that turns over less often, as with two layers up and two down, or unevenly, as with one spin in four, lies closer to parallel spins, at +10.0 meV per U with the full k-points, but isn't counted as the best other state. The list leaves out further states, from +74 up.", "Parallel spins gain 21 meV per U on leaving the crystal's symmetry, under which the electrons share a degenerate level's orbitals equally. That comes from filling some of those orbitals rather than others, together with the distortion, and mostly from the filling if the atoms hardly move.", "Spin–orbit coupling, which is left out here, splits an f shell's levels by itself, so the real crystal may have no such gain and no such distortion.", "Band gap (rVV10): none, so it is a metal. The density of states at the Fermi level, averaged over about 0.1 eV, is 0.90 per eV per atom. Its spin polarisation is 46%, in favour of the majority spin. Spin–orbit coupling, which is left out, splits the 5f bands of uranium, and DFT can miss strong correlation in them, so the real states at the Fermi level may be quite different."]}, "run_times": {"this_calculation": ["The learned potential PET-OMat, first guess at the structure, which DFT may not use (2 atoms): 12 s on 4 vCPUs (AMD EPYC).", "VASP, rVV10 single point, 21 runs: from 9 s (2 atoms, 432 k-points, light settings) to 3.6 min (8 atoms, 1,024 k-points, spin-polarised) on 16 vCPUs, summing to 17 min.", "The learned potential PET-OMat, finite-difference Hessian to precondition DFT's relaxation, 9 runs: from 6 s to 13 s (both of those: 8 atoms) on 4 vCPUs (AMD EPYC), summing to 91 s.", "VASP, rVV10 relaxation, 10 runs (spin-polarised): from 80 s (2 atoms, 12×12×12 k-mesh, 3 steps) to 9.2 min (4 atoms, 2,048 k-points, 4 steps) on 16 vCPUs, summing to 45 min.", "VASP, rVV10 single point with band energies (2 atoms, 3,584 k-points, bands at 366 k-points, spin-polarised): 64 s on 16 vCPUs (AMD EPYC).", "Together these used 17 vCPU-hours."]}}